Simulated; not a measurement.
{"formula": "AgBi5S8", "space_group": "F-43m", "property": "lattice thermal conductivity", "of": {"temperature_K": 300}, "method": {"name": "harmonic phonons by finite displacements in r²SCAN+rVV10", "program": "Our DFT code for the forces and phonopy 4.13 for the interpolation, with our own scripts for the force constants and sums", "known_error": "In our tests of r²SCAN, 11 of 136 crystals with a measured structure had an imaginary mode, and in 7 crystals whose lowest mode was at 20i to 73i cm⁻¹, VASP's lay within 9 cm⁻¹ of it."}, "notes": ["The vibrations are calculated without spin–orbit coupling, which can shift them with such heavy atoms.", "The remaining notes are on the crystal's structure and ground state.", "r²SCAN+rVV10 puts Cu's and Ag's filled d levels too high, so such a compound's gap is typically 0.6 to 1.1 eV too narrow, and can close.", "With spin–orbit coupling a gap in r²SCAN+rVV10 is usually too narrow, so it needn't be nearer the real one than the gap without."], "structure": {"cell": {"a": 11.561}, "sites": [["Ag", "4a", 0, 0, 0], ["Bi", "4c", 0.25, 0.25, 0.25], ["Bi", "16e", 0.6295, 0.6295, 0.6295], ["S", "16e", 0.3829, 0.3829, 0.3829], ["S", "16e", 0.87, 0.87, 0.87]], "relaxed_in": "r²SCAN+rVV10", "starting_structure": "a calculated one from the Alexandria database"}, "values": {"conductivity_W_per_m_K": null}, "ground_state": {"method": "r²SCAN+rVV10", "program": "our DFT code", "energy_above_hull_meV_per_atom": 65, "magnetic_order": "none"}, "notes_on_the_results": {"notes": ["No conductivity was calculated, since the Boltzmann equation needs every phonon to be real.", "There are imaginary modes at 1 of the 3 wavevectors that were calculated. The lowest calculated mode is 10i cm⁻¹ at X. It has 64% of its kinetic energy on Bi and 36% on S, and moves the atoms mostly across the wavevector. S moves furthest. So the crystal would probably distort at 0 K, unless zero-point motion prevents it. Heat can make such a structure stable, which harmonic phonons can't show."]}, "run_times": {"this_property": ["Our DFT code, r²SCAN+rVV10 single point (14 atoms, 4×4×4 k-mesh): 34 s on 4 vCPUs (Intel Xeon).", "Our DFT code, r²SCAN+rVV10 single point, 24 runs: from 14 s (14 atoms, 4×4×4 k-mesh) to 63 s (28 atoms, 32 k-points) on 16 vCPUs (Intel Xeon), summing to 14 min.", "Our DFT code, r²SCAN DFPT permittivity and Born charges with their ground state (14 atoms, 4×4×4 k-mesh, further k-points of its own for the field's response): 13 s on 16 vCPUs (AMD EPYC).", "phonopy, phonon spectrum and thermal properties from given force constants (14 atoms): 3 s on 4 vCPUs (AMD EPYC).", "phonopy, phonon density of states from given force constants (14 atoms): 2 s on 4 vCPUs (AMD EPYC).", "Together these used 3.9 vCPU-hours."]}}